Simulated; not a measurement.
{"reaction": "Sb(SMe)3 → Sb(SMe)2 + SMe", "what": "Loss of SMe from tris(methanethiolato)antimony as a radical, in the gas", "ligands": {"SMe": "methanethiolato"}, "about": "Each species is calculated as one uncharged molecule in vacuum, in its lowest form found, whatever its form in a real solid, liquid or vapour. Molecules are chosen to fill series, and some have never been made.", "series": ["Loss of SMe from M(SMe)3 as a radical, in the gas", "Loss of X from SbX3 as a radical, in the gas", "Loss of SMe from Sb(SMe)Z2 as a radical, in the gas"], "method": {"program": "The DFT code, in Gaussian basis sets, with all electrons and scalar relativity (X2C).", "structures": "Shapes, conformers and spins were searched with the learned potential OrbMol-v2. The lowest few of each spin were then relaxed in PBE0-D3(BJ), which also gave the harmonic vibrations. That used x2c-TZVPPall on C and H, and the energies' basis on other atoms.", "energies": "Single points on those structures, each with a search for lower electronic states, in x2c-TZVPPall (quadruple zeta from K on) with added diffuse functions, and with no counterpoise correction. Open shells are unrestricted, and so is a singlet where that lowers it. Each species has the spin that is lowest in ωB97M-V, which is the main method. ωB97M(2) is a double hybrid.", "CCSD(T)": "On restricted Hartree–Fock orbitals, in x2c-TZVPPall, plus MP2's change on going to x2c-QZVPPall with added diffuse functions. Hf to Hg instead have cc-pwCVTZ-PP and cc-pwCVQZ-PP, with core potentials. The valence is correlated, with any shells just under it, and the rest is frozen. It isn't extrapolated to a complete basis.", "thermal_terms": "An ideal gas at 1 bar, of rigid rotors with PBE0-D3(BJ)'s unscaled harmonic vibrations. The entropy of modes under about 100 cm⁻¹ is damped by Grimme's formula. Only one conformer counts, so entropies and free energies of floppy molecules are rough. All the methods share these terms, and the spin–orbit shift.", "charges_and_bond_orders": "Intrinsic charges and spin populations come from the DFT code's own form of intrinsic atomic orbitals, and bond orders are Wiberg–Mayer indices in similar orbitals.", "spin_orbit_coupling": "Its shift is that of self-consistent two-component PBE0, in a triple-zeta basis with spin–orbit core potentials on heavy atoms. A light degenerate radical has its first-order lowering instead, and a free F, Cl or Br atom has its hydride's shift plus that lowering (an atom's from the DFT code's built-in PBE atom)."}, "check_against_measurements": "This reaction counts as unchecked, as the check had too few cases like it. On 36 measured main-group bond enthalpies (nearly all to H, halogens or alkyls, and none of them to Ga or In), ωB97M-V is off by a mean of 10 kJ/mol (3.1%), and passes the marks that were set beforehand.", "check_of_the_search": "Of 139 random reactions that were searched again, with 2.5 times the effort and other random starts, 0 of 263 species and 2 of 32 saddles came out over 4 kJ/mol lower. The largest fall in a barrier was 41 kJ/mol (13%). The reaction enthalpies moved by a mean of 0.1 kJ/mol (0.04%). That leaves out 1 whose repeat hadn't ended.", "products_less_reactants": {"enthalpy_at_298_K_kJ_per_mol": {"ωB97M-V": 234.7, "PBE0-D3(BJ)": 236.3, "r²SCAN-D4": 228.7, "ωB97M(2)": 242.0, "CCSD(T)": 236.7}, "agreement": "The 5 values agree on its sign. They span 13 kJ/mol, or 6% of ωB97M-V's.", "its_parts_kJ_per_mol": {"ωB97M-V electronic energy": 247.2, "spin–orbit shift": -3.1, "PBE0-D3(BJ) zero-point energy": -9.8, "heating to 298 K": 0.4}, "PBE0-D3(BJ)_entropy_at_298_K_J_per_mol_K": 162, "ωB97M-V_Gibbs_energy_at_1_bar_kJ_per_mol": {"298 K": 186, "500 K": 151, "700 K": 116}, "D3(BJ)_dispersion's_part_of_PBE0's_value_kJ_per_mol": 15.4}, "the_broken_bond_in_PBE0-D3(BJ)": {"ligand": "SMe", "distances_Å": {"Sb–S": 2.425}, "bond_order": 0.92, "relaxed_force_constant_N_per_m": 166, "ligand's_intrinsic_charge_e": -0.23, "ligand's_Bader_charge_e": -0.39, "electronic_energy_to_part_the_unrelaxed_fragments_kJ_per_mol": 259, "their_relaxation_afterwards_kJ_per_mol": {"the rest": -9, "the ligand": -1}}, "ceilings_on_the_rate": {"method": "A rough ceiling, as no path was searched: the equilibrium constant, times the rate at which the two products would rejoin if every collision of hard spheres 5 Å across did so, and at most kT/h. A barrier to rejoining, a change of spin or the need to line up makes the real rate lower, perhaps by powers of ten. It's the forward rate alone, in the high-pressure limit, so a small molecule at a reactor's pressure can be far slower, and a surface far faster. The rates aren't checked against measurements, and an error of 10 kJ/mol changes one 8-fold at 300 °C. The methods share their entropies, whose error can be tenfold too, and isn't in the spread.", "200 °C": {"log10_of_the_rate_per_s": {"ωB97M-V": -7.4, "PBE0-D3(BJ)": -7.6, "r²SCAN-D4": -6.8, "ωB97M(2)": -8.2, "CCSD(T)": -7.6}, "spread_across_methods_in_powers_of_ten": 1.5, "in_ωB97M-V": {"set_by": "the products' parting", "ΔH_kJ_per_mol": 233, "log10_of_the_prefactor_of_exp(−ΔH/RT)_per_s": 18.3}}, "300 °C": {"log10_of_the_rate_per_s": {"ωB97M-V": -2.9, "PBE0-D3(BJ)": -3.0, "r²SCAN-D4": -2.3, "ωB97M(2)": -3.5, "CCSD(T)": -3.1}, "spread_across_methods_in_powers_of_ten": 1.2, "in_ωB97M-V": {"set_by": "the products' parting", "ΔH_kJ_per_mol": 232, "log10_of_the_prefactor_of_exp(−ΔH/RT)_per_s": 18.3}}, "400 °C": {"log10_of_the_rate_per_s": {"ωB97M-V": 0.3, "PBE0-D3(BJ)": 0.2, "r²SCAN-D4": 0.8, "ωB97M(2)": -0.2, "CCSD(T)": 0.2}, "spread_across_methods_in_powers_of_ten": 1.0, "in_ωB97M-V": {"set_by": "the products' parting", "ΔH_kJ_per_mol": 231, "log10_of_the_prefactor_of_exp(−ΔH/RT)_per_s": 18.2}}}, "species": [{"species": "Sb(SMe)3", "name": "tris(methanethiolato)antimony", "formula": "C3H9S3Sb", "spin": "singlet", "starts_relaxed": {"by the learned potential": 40, "by DFT, until clearly higher": 3}, "in_PBE0-D3(BJ)": {"bonds_to_the_centre": [{"ligand": "SMe", "count": 3, "distances_Å": {"Sb–S": 2.416}, "bond_order": 0.93, "relaxed_force_constant_N_per_m": 178, "ligand's_intrinsic_charge_e": -0.21}], "angles_degrees": {"S–Sb–S": [91, 99, 100]}, "centre's_charge_e": {"intrinsic": 0.66, "Bader": 1.14}, "dipole_moment_D": 1.05, "highest_filled_level_eV": -6.61, "orbital_gap_eV": 5.23, "zero_point_energy_kJ_per_mol": 307.4, "entropy_at_298_K_J_per_mol_K": 485, "strongest_harmonic_infrared_bands_[cm⁻¹,km/mol]": [[332, 39], [346, 37], [966, 31], [1468, 24], [3058, 64]], "atoms_Å": "Sb 0.000 0.000 0.000; C 0.137 0.370 -3.187; S 0.514 -1.046 -2.117; H 0.807 1.208 -2.995; H -0.899 0.683 -3.067; H 0.286 0.030 -4.211; C -0.316 -1.597 2.771; S 0.292 -2.111 1.140; H -0.279 -2.483 3.404; H 0.315 -0.826 3.211; H -1.347 -1.249 2.710; C -2.802 -1.634 -0.722; S -2.421 0.038 -0.143; H -2.438 -2.375 -0.013; H -3.886 -1.698 -0.800; H -2.350 -1.811 -1.696"}}, {"species": "Sb(SMe)2", "name": "bis(methanethiolato)antimony", "formula": "C2H6S2Sb", "spin": "doublet", "⟨S²⟩_in_ωB97M-V": 0.754, "starts_relaxed": {"by the learned potential": 32, "by DFT, until clearly higher": 2}, "in_PBE0-D3(BJ)": {"bonds_to_the_centre": [{"ligand": "SMe", "count": 2, "distances_Å": {"Sb–S": 2.412}, "bond_order": 1.02, "relaxed_force_constant_N_per_m": 174, "ligand's_intrinsic_charge_e": -0.2}], "angles_degrees": {"S–Sb–S": [98]}, "centre's_charge_e": {"intrinsic": 0.4, "Bader": 0.76}, "centre's_intrinsic_spin_population": 0.89, "dipole_moment_D": 0.78, "highest_filled_level_eV": -5.73, "orbital_gap_eV": 2.69, "zero_point_energy_kJ_per_mol": 204.3, "entropy_at_298_K_J_per_mol_K": 403, "strongest_harmonic_infrared_bands_[cm⁻¹,km/mol]": [[334, 40], [351, 14], [966, 28], [1459, 11], [3059, 44]], "atoms_Å": "Sb 0.000 0.000 0.000; C 3.036 -1.355 0.041; S 2.364 0.298 0.373; H 2.448 -2.118 0.549; H 3.053 -1.554 -1.029; H 4.054 -1.364 0.428; C 0.476 -1.541 2.907; S -0.320 -1.981 1.337; H -0.145 -0.849 3.472; H 1.456 -1.098 2.731; H 0.593 -2.466 3.471"}}, {"species": "SMe", "name": "methanethiyl radical", "formula": "CH3S", "smiles": "C[S]", "spin": "doublet", "⟨S²⟩_in_ωB97M-V": 0.753}], "run_times": ["search over shapes, conformers and spins, with the learned potential OrbMol-v2, 3 runs (5 to 16 atoms): 11 to 112 s each on 4 vCPUs (AMD EPYC, Intel Xeon).", "PBE0-D3(BJ) relaxations and vibrations, in the DFT code (16 atoms): 203 s on 8 vCPUs (AMD EPYC).", "single points in four functionals, with PBE0's charges and bond orders, in the DFT code (16 atoms): 136 s on 8 vCPUs (AMD EPYC).", "PBE0-D3(BJ) relaxations and vibrations, in the DFT code, 2 runs (5 to 11 atoms): 32 to 381 s each on 4 vCPUs (AMD EPYC).", "single points in four functionals, with PBE0's charges and bond orders, in the DFT code, 2 runs (5 to 11 atoms): 24 to 97 s each on 4 vCPUs (AMD EPYC).", "PBE0 single points without and with spin–orbit coupling, in the DFT code (16 atoms): 16 s on 8 vCPUs (AMD EPYC).", "CCSD(T) in a triple-zeta basis, and MP2 in a quadruple-zeta one, in the DFT code, 2 runs (11 to 16 atoms): 258 to 264 s each on 16 vCPUs (AMD EPYC).", "PBE0 single points without and with spin–orbit coupling, in the DFT code, 2 runs (5 to 11 atoms): 11 to 47 s each on 4 vCPUs (AMD EPYC).", "CCSD(T) in a triple-zeta basis, and MP2 in a quadruple-zeta one, in the DFT code (5 atoms): 15 s on 4 vCPUs (AMD EPYC).", "PBE0-D3(BJ) single points of the two unrelaxed fragments, in the DFT code (11 atoms): 12 s on 4 vCPUs (AMD EPYC)."]}